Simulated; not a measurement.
{"formula": "CoPt3", "space_group": "P6_3/mmc", "property": "magnetocrystalline anisotropy and orbital moments", "method": {"name": "r²SCAN with spin–orbit coupling, in the projected form, by second variation, summed by tetrahedra", "program": "dft", "known_error": "On 20 ferromagnetic metals in our tests, given their measured structures and orders, it had the measured easy direction for 16 and the anisotropy constant within a factor of two for 10, but another order can reverse its sign. r²SCAN has no unique form for spins that can tilt. On 60 random magnets with small cells, in the DFT code but with smearing, older PAW data and coarser k-meshes, the spin–orbit part in its multicollinear form, which we trust less, differed from the projected form's by a median of 21%, and had the other sign for 6. In the projected form, second variation came within 10% of self-consistent runs for 56 of the 58 of those that had both."}, "notes": ["These values belong to the calculated collinear order, which may well not be the real one, and another order would have others.", "The anisotropy field is 2K/M, the magnetic hardness is √(K/μ₀M²), and the bound on the energy product is for a coercivity as large as that field.", "With so heavy an element, second variation can be a third off a self-consistent result.", "The anisotropy is for 0 K, and includes the dipolar energy. We haven't tested the orbital moments against measurements.", "The remaining notes are on the crystal's structure and ground state.", "r²SCAN puts the magnetic metals Cr, Fe and Co too low in energy beside many of their compounds, so one that has been made can seem unstable, most of all where that element is among its competing phases.", "r²SCAN can give a metal moments that are too large, or that the real one lacks, and can choose the wrong order."], "caution": "The crystal's structure or ground state is in some doubt; see the notes after the results.", "values": {"anisotropy_constant_MJ_per_m3": 4.18, "anisotropy_energy_meV_per_magnetic_atom": 1.5, "easy_axis": "c", "hard_axis": "[120]", "direction_is_clear_of_the_k_point_error": true, "anisotropy_field_T": 16, "magnetic_hardness_parameter": 3.57, "bound_on_the_energy_product_kJ_per_m3": 82, "spin_magnetisation_T": 0.64, "orbital_moments_μB": {"spins along c": {"Co": 0.021, "Pt": 0.076}, "spins along a": {"Co": 0.04, "Pt": 0.078}}}, "measured": ["Measured on CoPt3 (phase not stated): magnetic anisotropy constant 0.38 MJ/m³ (uniaxial perpendicular Ku, polycrystalline MBE film grown on silica at 300 C).", "Measured on Co0.25Pt0.75 (alloy, disordered fcc, Fm-3m): magnetic anisotropy constant 0.25 MJ/m³ (perpendicular anisotropy energy, (111)-textured 200 Å-class film grown at 200 °C on Pt underlayer).", "Measured on CoPt3 (Pm-3m): saturation magnetisation 0.377 T."], "structure": {"cell": {"a": 5.466, "c": 4.493}, "sites": [["Co", "2c", "1/3", "2/3", 0.25], ["Pt", "6h", 0.8317, 0.6634, 0.25]], "relaxed_in": "r²SCAN", "starting_structure": "a calculated one from the Open Quantum Materials Database"}, "ground_state": {"method": "r²SCAN", "program": "dft", "energy_above_hull_meV_per_atom": 83, "magnetic_order": "ferromagnetic", "kind_of_order_is_decided_in_this_method": false}, "notes_on_the_results": {"notes": ["Spin–orbit coupling is added to the collinear state by second variation. In r²SCAN the spin moments within atomic spheres are Co 2.30, Pt 0.35 μB. The magnetic atoms are taken to be those of Co.", "The easiest direction is c. Spins along a cost 1.52 meV per magnetic atom more, and along [120], the hardest, 5.13. The barrier between the first two is K = 4.18 MJ/m³, to within about 0.33 from the k-points and how they are summed. The order has less symmetry than the crystal, and these directions are for one of its domains.", "In meV per magnetic atom, the energy along a less that along c is made of +1.46 from spin–orbit coupling in second variation with smearing, +0.05 from removing the smearing and +0.00 from the dipolar fields between the atoms (without a sample's shape). Half the change in each element's spin–orbit energy is Co −0.27, Pt +1.59. That splits what two elements cause together equally between them, and would add up to the first part if second order were exact.", "Orbital moments are means over a site's atoms, projected on orthogonalised (Löwdin) atomic orbitals, in second variation, and positive where parallel to the atom's spin.", "The dipolar part is summed over the spin density of the run without spin–orbit coupling. It leaves out each atom's field on itself, taking an atom to be all the points that lie nearest to it.", "In its projected form, r²SCAN sees the spin density only along the direction that is being tested, so a tilt of the spins away from that direction has no exchange field.", "By the DFT code's own check, the state without spin–orbit coupling may be unstable. No lower one was sought, and it could have another anisotropy.", "The finest k-mesh has 5,832 points. The directions' energies are summed on it by tetrahedra, which have no smearing but converge more slowly with the k-mesh. The density, the spin and orbital moments and the elements' shares have a Gaussian smearing of 0.1 eV. The PAW data and the cutoff, of 627 eV, are the defaults of the DFT code.", "The remaining notes are on the crystal's structure and ground state.", "The crystal lies 83 meV per atom above another structure of this formula, a measured one (COD 1524398) in space group Pm-3m.", "The magnetic order is undecided, since the lowest states are too close to rank with confidence.", "A distortion to a lower symmetry strains the crystal by up to 0.3% and shifts atoms by up to 0.02 Å, which is averaged out in the structure that is given."]}, "run_times": {"this_property": ["r²SCAN single point (16 atoms, 216 k-points, spin-polarised): 67 s on 8 vCPUs (Intel Xeon).", "NumPy and SciPy, dipolar sum over the spin density: 5 s on 8 vCPUs (Intel Xeon).", "r²SCAN single point with force-theorem magnetic anisotropy, continued from the converged state, 2 runs (16 atoms, 216 k-points, spin-polarised): 8.6 min (1,728-point k-mesh for the non-self-consistent bands) and 24 min (5,832-point k-mesh for the non-self-consistent bands) on 8 vCPUs (Intel Xeon).", "Together these used 4.6 vCPU-hours."]}}